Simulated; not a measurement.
{"formula": "Mo13Cr3", "space_group": "Amm2", "property": "magnetocrystalline anisotropy and orbital moments", "method": {"name": "r²SCAN with spin–orbit coupling, in the projected form, by second variation, summed by tetrahedra, without the spins' canting", "program": "dft", "known_error": "On 20 ferromagnetic metals in our tests, given their measured structures and orders, it had the measured easy direction for 16 and the anisotropy constant within a factor of two for 10, but another order can reverse its sign. r²SCAN has no unique form for spins that can tilt. On 60 random magnets with small cells, in the DFT code but with smearing, older PAW data and coarser k-meshes, the spin–orbit part in its multicollinear form, which we trust less, differed from the projected form's by a median of 21%, and had the other sign for 6."}, "notes": ["The anisotropy is for 0 K, and includes the dipolar energy. We haven't tested the orbital moments against measurements.", "The remaining notes are on the crystal's structure and ground state.", "r²SCAN puts the magnetic metals Cr, Fe and Co too low in energy beside many of their compounds, so one that has been made can seem unstable, most of all where that element is among its competing phases.", "r²SCAN can give a metal moments that are too large, or that the real one lacks, and can choose the wrong order."], "caution": "Some of these results are doubtful; see the notes after them.", "structure": {"cell": {"a": 6.235, "b": 8.806, "c": 8.809}, "sites": [["Mo", "2a", 0, 0, -0.0013], ["Mo", "2a", 0, 0, 0.4971], ["Mo", "2b", 0.5, 0, 0], ["Mo", "4c", 0.2503, 0, 0.7483], ["Mo", "4d", 0, 0.2477, 0.2478], ["Mo", "4e", 0.5, 0.2486, 0.2485], ["Mo", "8f", 0.2501, 0.2496, 0.4984], ["Cr", "2b", 0.5, 0, 0.495], ["Cr", "4c", 0.2507, 0, 0.2485]], "relaxed_in": "r²SCAN", "starting_structure": "a calculated one from the Alexandria database"}, "values": {"anisotropy_constant_MJ_per_m3": 0.015, "anisotropy_energy_meV_per_magnetic_atom": 0.0075, "easy_axis": "b", "hard_axis": "a", "direction_is_clear_of_the_k_point_error": false, "orbital_moments_μB": {"spins along b": {"Mo1": -0.004, "Mo2": -0.003, "Mo3": -0.003, "Mo4": -0.003, "Mo5": -0.004, "Mo6": -0.004, "Mo7": -0.004, "Cr1": -0.009, "Cr2": -0.006}, "spins along c": {"Mo1": -0.006, "Mo2": -0.003, "Mo3": -0.005, "Mo4": -0.004, "Mo5": -0.004, "Mo6": -0.004, "Mo7": -0.004, "Cr1": -0.007, "Cr2": -0.005}}}, "ground_state": {"method": "r²SCAN", "program": "dft", "energy_above_hull_meV_per_atom": 88, "magnetic_order": "ferrimagnetic"}, "notes_on_the_results": {"notes": ["In the calculated order, spins are opposed in all of the Cr1–Cr2 pairs at 2.67 Å and in none of the Cr2–Cr2 pairs at 3.11 Å. An element's sites are numbered as they come in the structure. The real crystal's pattern can be another.", "Spin–orbit coupling is added to the collinear state by second variation. In r²SCAN the spin moments within atomic spheres are Mo1 −0.46, Mo2 −0.43, Mo3 −0.44, Mo4 0.38, Mo5 −0.44, Mo6 −0.43, Mo7 0.35, Cr1 −2.12, Cr2 1.72 μB. The magnetic atoms are taken to be those of Cr1 and Cr2.", "The easiest direction comes out as b. Spins along c cost 0.0075 meV per magnetic atom more, and along a, the hardest, 0.0546. The barrier between the first two is K = 0.0150 MJ/m³, to within about 0.0241 from the k-points and how they are summed. K is too near its error, so which direction is easier isn't settled.", "In meV per magnetic atom, the energy along c less that along b is made of −0.0005 from spin–orbit coupling in second variation with smearing, +0.0004 from removing the smearing and +0.0076 from the dipolar fields between the atoms (without a sample's shape). Half the change in each element's spin–orbit energy is Mo +0.0280, Cr −0.0271. That splits what two elements cause together equally between them, and would add up to the first part if second order were exact. The shares leave out what removing the smearing adds, so they are at best a rough guide to which element causes the anisotropy.", "Orbital moments are means over a site's atoms, projected on orthogonalised (Löwdin) atomic orbitals, in second variation, and positive where parallel to the atom's spin.", "The elements' parts nearly cancel, so second variation may be far off a self-consistent result.", "The dipolar part is summed over the spin density of the run without spin–orbit coupling. It leaves out each atom's field on itself, taking an atom to be all the points that lie nearest to it. With touching spheres as the atoms, it would be +0.0075 meV per magnetic atom, in place of +0.0076.", "In its projected form, r²SCAN sees the spin density only along the direction that is being tested, so a tilt of the spins away from that direction has no exchange field. Symmetry lets the spins cant when they lie along some of these directions. The projected form leaves out the energy of that canting, which can exceed the whole anisotropy, and reverse its sign.", "The finest k-mesh has 1,728 points. The directions' energies are summed on it by tetrahedra, which have no smearing but converge more slowly with the k-mesh. The density, the spin and orbital moments and the elements' shares have a Gaussian smearing of 0.1 eV. The PAW data and the cutoff, of 528 eV, are the defaults of the DFT code."]}, "run_times": {"this_property": ["r²SCAN single point (16 atoms, 216 k-points, spin-polarised): 55 s on 8 vCPUs (Intel Xeon).", "NumPy and SciPy, dipolar sum over the spin density: 6 s on 8 vCPUs (Intel Xeon).", "r²SCAN single point with force-theorem magnetic anisotropy, continued from the converged state (16 atoms, 216 k-points, 1,728-point k-mesh for the non-self-consistent bands, spin-polarised): 10 min on 8 vCPUs (Intel Xeon).", "Together these used 89 vCPU-minutes."]}}